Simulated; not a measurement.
{"fragment": "Si2", "formula": "Si2", "face": "CoSi(100)", "about": "Part of a survey of atoms and small clusters of C, B, Si and P, some with N or O, which a precursor or co-reactant might leave in the thermal atomic layer deposition of CoSi on itself. The slab was cut from the crystal at rev-vdW-DF2's lattice (a = 4.419 Å), and is 7.5 Å thick, with its lowest 50% of atoms held and Co and Si outermost. In rev-vdW-DF2 it had the lowest surface energy, by only 1 to 3%, of 29 endings of 6 low-index faces that aren't polar, each in its smallest cell, at chemical potentials midway between those of the film's equilibria with its two neighbouring solids. In rev-vdW-DF2's tests of this slab with Cl, CO and an adatom, a finer k-mesh than the energies' moved an energy of adsorption by up to 0.008 eV (0.5%), a wider cell (where the site was the same) by 0.005 eV (0.3%), and more held layers by 0.01 eV (0.7%), where the percentages are of those energies' mean size. The clean slab has no moment in rev-vdW-DF2, but r²SCAN+rVV10 has a magnetic state that is 20 meV an atom lower, which isn't used.", "method": "Plane-wave PAW DFT. rev-vdW-DF2 made the structures and vibrations, from starts that learned potentials proposed, and r²SCAN+rVV10, optB88-vdW and RPBE are single points on those structures. optB88-vdW is close kin to rev-vdW-DF2, so their agreement shows little, and RPBE has no dispersion, so it binds large fragments too weakly. A star marks what is adsorbed. Each fragment is alone in its cell on a clean face, where a film that grows is crowded and rough. Energies are electronic, with no zero-point energy unless they say so. The slab is Co48Si48, with its lowest 48 atoms held, in a cell of 1.17 nm² by 22.5 Å, with a dipole correction. Its k-mesh is 2×2 shifted for structures and 3×3 for energies, which are extrapolated from a Gaussian smearing of 0.2 eV. Each energy had a search for lower electronic states. rev-vdW-DF2's also tested for a magnet, and the other methods have spin only where it found one. Free molecules and solids were relaxed in rev-vdW-DF2 too, in cells and meshes of their own, and each method has one cutoff for them and the slab. Atoms count as bonded within 1.22 times the sum of their covalent radii plus 0.1 Å, and hollows of different stacking aren't told apart. Wavenumbers are with the slab held still, so by the reduced mass the stretch of a bond to one of its atoms is too low, by up to about half where that atom is much the lighter.", "search": "The learned potential PET-MAD relaxed 40 starts, which were made by docking it at random sites. It then tried 16 changes to the lowest. Another learned potential relaxed 48 more starts. DFT relaxed 3 of the proposed structures.", "known_errors": ["Against 9 binding energies of H, O and small molecules on Ru, Rh and Ir, derived from measurements, the mean absolute error was 0.33 eV (29% of the mean size) in rev-vdW-DF2, 0.49 (43%) in r²SCAN+rVV10, 0.33 (29%) in optB88-vdW and 0.29 (25%) in RPBE. In rev-vdW-DF2, all of them were too strong. RPBE's error is mostly that of NH₃ and two alkanes, which it binds too weakly or not at all. In rev-vdW-DF2, 7 differences between them of over 0.2 eV (0.61 on average) were 25% off, and 100% had the right sign. So rev-vdW-DF2 missed our pass mark (0.2 eV and 25%, with differences under 50% off and 85% right in sign). Trends between faces are barely tested. No measured case had a halogen, a precursor or a large ligand, or was on Mo or a compound.", "No measured case had B, Si, P, a bare cluster or a C–C scission, and the error in an energy of formation grows with each atom.", "A random 75 early fragments were searched again, about three times as hard and from another seed. In rev-vdW-DF2 that found a state over 0.1 eV lower (3% of a mean formation energy) in 6 of them, by at most 0.8 eV. The larger ones among them had had about 50 to 65 starts on PET-MAD, where later ones have 112."], "first_starts_that_became_something_else_on_PET-MAD": {"2 Si*": 3}, "formation_energy_eV": {"reaction": "2 SiH4(g) → Si2* + 4 H2(g)", "rev-vdW-DF2": -0.93, "r²SCAN+rVV10": -0.85, "optB88-vdW": -0.59, "RPBE": -0.44, "range": "0.49 eV, 70% of their mean size (0.34 eV without RPBE)", "signs": "agree"}, "formation_energy_per_atom_eV": {"rev-vdW-DF2": -0.46, "r²SCAN+rVV10": -0.42, "optB88-vdW": -0.3, "RPBE": -0.22}, "in_rev-vdW-DF2": {"bonded": "Si to 2 Co and 2 Si; Si to 3 Co and 2 Si", "bonds_to_the_slab_Å": {"Si1–Co(s)": [2.37, 2.56], "Si1–Si(s)": [2.47, 2.53], "Si2–Si(s)": [2.4, 2.53], "Si2–Co(s)": [2.42, 2.64, 2.81]}, "own_bonds_Å": {"Si1–Si2": 2.51}, "bader_charge_e": 0.21, "bader_charges_e": {"Si1": 0.09, "Si2": 0.12}, "work_function_eV": {"clean": 4.79, "with_it": 4.92}, "d_band_centre_of_the_bonded_atoms_when_clean_eV": -1.12, "largest_move_of_a_slab_atom_Å": 0.26, "wavenumbers_cm-1": "105 143 192 260 269 297", "poses_and_their_eV_above_it_on_the_structures_mesh": [["Si to 2 Co and 2 Si; Si to 3 Co and 2 Si", 0.0], ["Si to 2 Co and 2 Si; Si to 3 Co and 2 Si", 0.03], ["Si to 3 Co and 2 Si; Si to 2 Co and 2 Si", 0.31]], "structure_Å": "Si1 0.00 0.00 1.32; Si2 1.88 -1.66 1.32; Co(s) 0.55 -1.14 -0.91; Si(s) -0.52 1.14 -0.80; Si(s) 2.13 0.52 0.05; Co(s) -1.90 -0.52 0.00; Si(s) 2.71 -2.16 -0.88; Co(s) 1.17 -3.58 0.02; Co(s) 4.16 -0.62 0.03"}, "run_times": ["a search for a fragment's poses with the learned potential PET-MAD (98 atoms): 209 s on 16 vCPUs (AMD EPYC).", "relaxations with a learned potential, and not DFT (98 atoms): 7 s on one shared H100.", "rev-vdW-DF2 relaxation of a slab, 4 runs (96 to 98 atoms): 26 to 192 s each on 16 vCPUs (AMD EPYC, Intel Xeon).", "rev-vdW-DF2 single point on a slab, with a search for lower electronic states, 3 runs (96 to 98 atoms): 20 to 381 s each on 16 vCPUs (AMD EPYC).", "r²SCAN+rVV10 single point on a slab, with a search for lower electronic states, 2 runs (96 to 98 atoms): 115 to 140 s each on 16 vCPUs (AMD EPYC).", "optB88-vdW single point on a slab, with a search for lower electronic states, 2 runs (96 to 98 atoms): 38 to 63 s each on 16 vCPUs (AMD EPYC, Intel Xeon).", "RPBE single point on a slab, with a search for lower electronic states, 2 runs (96 to 98 atoms): 33 to 49 s each on 16 vCPUs (AMD EPYC).", "rev-vdW-DF2 force constants of an adsorbate by finite differences in the DFT code (98 atoms): 435 s on 16 vCPUs (Intel Xeon)."]}